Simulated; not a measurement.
{"formula": "YNiPt", "space_group": "Imma", "property": "Bader charges", "method": {"name": "r²SCAN, with Bader's analysis of the density", "program": "our DFT code", "known_error": "In our tests on over 100 crystals, our DFT code's and VASP's mean charges of an element differed by 0.01 e in the median, and by about 0.3 e at most, in perchlorates, where our DFT code's match a calculation with all the electrons."}, "notes": ["A Bader charge is not an oxidation state: in a salt it's usually smaller, and in an alloy it also counts how the atoms share the space.", "Our own script averages the atoms' charges, and gives any maximum of the density on a bond between two like atoms of a non-metal or metalloid to those atoms.", "Electrons between the atoms, as in an electride, count as an atom's unless the density has a maximum there.", "The values leave out spin–orbit coupling."], "structure": {"cell": {"a": 5.102, "b": 5.435, "c": 7.293}, "sites": [["Y", "4e", 0, 0.25, 0.6197], ["Ni", "4c", 0.25, 0.25, 0.25], ["Pt", "4a", 0, 0, 0]], "relaxed_in": "r²SCAN", "starting_structure": "a calculated one from the Alexandria database"}, "values": {"mean_charges_e": {"Y": 1.65, "Ni": -0.33, "Pt": -1.31}, "mean_basin_volumes_Å3": {"Y": 14.4, "Ni": 14.3, "Pt": 21.9}}, "ground_state": {"method": "r²SCAN", "program": "our DFT code", "energy_above_hull_meV_per_atom": 54, "magnetic_order": "none"}, "run_times": {"this_property": ["Our DFT code, r²SCAN single point with Bader charges (6 atoms, 10×10×10 k-mesh): 28 s on 4 vCPUs (AMD EPYC)."]}}